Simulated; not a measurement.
{"formula": "NaYbS2", "space_group": "R-3m", "property": "relaxed structure and ground state", "method": {"name": "revPBE", "program": "dft", "in_general": "The crystal is relaxed with density functional theory in a plane-wave PAW code, using revPBE, a GGA functional, with spin. DFT starts from a learned potential's guess (PET-MAD or PET-OMat) where that lies near the starting structure, and from the starting structure too where the guess goes far. A few collinear magnetic orders are tried wherever a moment survives, and the relaxation keeps the starting symmetry unless such an order lowers it. All this is at 0 K, for perfectly ordered crystals, without zero-point energy, spin–orbit coupling, a Hubbard U or long-range dispersion forces.", "caveats": ["The ground state's runs didn't search the filling of the open d or f shell, so a state of lower energy, perhaps with a gap, may have been missed."]}, "notes": ["Yb's 4f electrons are in the valence. Functionals often place such levels poorly, and we haven't tested revPBE on them."], "caution": "Some of these results are doubtful; see the notes after them.", "structure": {"cell": {"a": 4.006, "c": 20.205}, "sites": [["Na", "3a", 0, 0, 0], ["Yb", "3b", 0, 0, 0.5], ["S", "6c", 0, 0, 0.2407]], "relaxed_in": "revPBE", "starting_structure": "a measured one from the Crystallography Open Database", "before_relaxation": {"space_group": "R-3m", "cell": {"a": 3.901, "c": 19.736}, "sites": [["Na", "3a", 0, 0, 0], ["Yb", "3b", 0, 0, 0.5], ["S", "6c", 0, 0, 0.2428]]}}, "values": {"volume_Å3_per_atom": 23.4, "density_g_per_cm3": 4.62, "formation_energy_eV_per_atom": -1.507, "band_gap_eV": 0.0, "magnetic_order": "antiferromagnetic", "net_spin_moment_μB_per_formula_unit": 0.0, "largest_atomic_spin_moment_μB": 0.53}, "measured": ["Measured at 293 K: a = 3.901 Å and c = 19.736 Å (Schleid and Lissner, European Journal of Solid State and Inorganic Chemistry 30, 829, 1993; COD 4030532). The relaxed volume is 8.0% larger. In the measured cell, the relaxed fractional coordinates put every atom within 0.05 Å of its measured place."], "notes_on_the_results": {"notes": ["Relaxed NaYbS₂: space group R-3m, 4 atoms in the primitive cell, 23.40 Å³ per atom, 4.62 g/cm³", "Neighbours: Na has 6 S at 2.98 Å [NaS₆ octahedron, angles 85 to 95°]. Yb has 6 S at 2.75 Å [YbS₆ octahedron, angles 87 to 93°]. S has 3 Yb at 2.75 Å and 3 Na at 2.98 Å.", "Formation energy: −1.507 eV per atom, from bcc Na (space group Im-3m), fcc Yb (space group Fm-3m) and orthorhombic S₈ (space group Fddd).", "Magnetism: undecided, since the lowest states are too close to rank with confidence. One has a net moment of 0.8 μB per formula unit, and the results here are for another, which is antiferromagnetic, with no net moment. Spins are parallel out to 6.94 Å, and opposed in all of the Yb–Yb pairs at 7.12 Å and in none at 8.01 Å. The spins form alternating (001) layers, 6.7 Å apart. The moments within atomic spheres, whose radii are about 0.4 of each atom's shortest bond and so grow with it, are Yb ±0.53, S ±0.09 μB.", "This is the lowest state found from 11 collinear starts. On the structure relaxed from parallel spins, rougher runs with fewer k-points give the states these energies in meV per Yb, by the share of Yb–Yb pairs that are opposed: this order (none at 4.01 Å, none at 6.94 Å and all at 7.12 Å), −1.9; parallel, 0; 2/3 at 4.01 Å, 1/3 at 6.94 Å and 1/3 at 7.12 Å, +2.7; 2/3 at 4.01 Å, 2/3 at 6.94 Å and 1/3 at 7.12 Å, +2.7. With the full k-points, and relaxed only where that promised a gain, this state lies 2.5 meV per Yb below parallel spins. Relaxing this order promised next to no gain, so its structure is the one to which the parallel start relaxed. The list leaves out further states, from +3.0 up.", "Band gap (revPBE): none, so it is a metal. The density of states at the Fermi level, averaged over about 0.1 eV, is 1.28 per eV per atom."]}, "run_times": {"this_calculation": ["revPBE single point, 16 runs: from 3 s (4 atoms, 392 k-points, light settings) to 76 s (8 atoms, 196 k-points, spin-polarised, light settings) on 4 vCPUs, summing to 5.4 min.", "revPBE single point, 3 runs (spin-polarised): from 11 s (16 atoms, 108 k-points, light settings) to 17 s (16 atoms, 128 k-points, light settings) on 16 vCPUs (AMD EPYC), summing to 41 s.", "revPBE relaxation (4 atoms, 500 k-points, spin-polarised, 6 steps): 57 s on 4 vCPUs (AMD EPYC).", "revPBE relaxation (4 atoms, 2,704 k-points, spin-polarised, 6 steps): 37 s on 16 vCPUs (AMD EPYC).", "revPBE single point with band energies (8 atoms, 1,352 k-points, bands at 111 k-points, spin-polarised): 22 s on 16 vCPUs (AMD EPYC).", "Together these used 52 vCPU-minutes."]}}